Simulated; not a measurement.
{"film": "amorphous MgSiO₃", "gas": "He", "method": "Plane-wave PAW DFT in VASP 6.6.1, at Γ, in fixed periodic cells with one neutral molecule or atom of the gas. The learned potential PET-MAD-S 1.6, with D3, proposed the sites and paths, and chose the optimiser's steps. Any structure here was then relaxed on r²SCAN+rVV10's own forces, with a cutoff of 400 eV and VASP's standard PAW datasets for most non-metals. Those settings also gave the vibrations, and leave multiple bonds such as N₂'s about 1% too long. Energies are single points at those structures, with more accurate datasets and a cutoff of 600 eV, in r²SCAN+rVV10, rev-vdW-DF2, PBE0-D3(BJ) and r²SCAN. The last lacks long-range dispersion, and any of them may prefer another site or path than the first's. Spin is assumed to be absent. Energies have no zero-point or thermal term, unless they say so.", "cells": "The film is modelled by 5 periodic cells, with no surface, which were chosen from 8 for a low energy and a wide gap. They were quenched from the melt, with springs to keep hot anions from pairing: 5 by the learned potential NEP89, under 1 GPa, at a median of about 9 K/ps. The learned potential PET-MAD-S 1.6 then annealed each briefly and kept whichever of 210 or more local disturbances lowered it, and r²SCAN+rVV10 relaxed it to zero stress. This case tried 5 of them, with their atoms relaxed again in VASP.", "check_against_measurements": "This case has no verdict of its own. r²SCAN+rVV10's medians, with zero-point energy, were compared with measurements by marks that were set beforehand. Plain, melt-quenched amorphous SiO₂ passes, against silica glass. For He, Ne, H₂, O₂, Ar and N₂ the barriers to diffusion are off by 0.11 eV (14%) on average, and the permeabilities, at 200 to 1,000 °C, by a factor of 5. With Kr too, the permeabilities' activation energies are off by 0.16 eV (19%). Ar's barriers are too high, and O₂'s and N₂'s too low. SiO₂ of ordinary density that was built by bond switching is too open: its permeabilities are about 30 times too high, and their activation energies just miss their mark of 25%. A looser set of four barriers to diffusion, whose real films may differ from these cells, is off by 44%, and misses its mark of 35%. He's in amorphous ZrSiO₄ is within 1%, and water's is too low by under 10% in SiO₂ and by about a quarter in porous SiCOH, but H₂'s in hydrogenated carbon is six times too high. Against membranes that probably have pores or defects, with no mark, the activation energies of He and H₂ in SiC:H are six to eight times too high, and in the most methylated SiCOH, He's is about 20% too high and CO₂'s a third of the measured one. So a deposited film may pass a gas far more easily than these cells do.", "known_errors": "These are of the barrier to permeation in r²SCAN+rVV10, with percentages of the values' mean size. A case's cells scatter by 0.42 eV (37%) on average, as a standard deviation, so a median of five is itself rough. In cells of 22 films, nearly all of light elements, eight k-points or single points in a second code (our DFT code) each moved it by under 0.01 eV (under 1%) on average. Relaxing at the final settings moved it by 0.02 eV (1%), mostly through one cell that fell by a fifth. In the learned potential, eight copies of the cell with one molecule lowered it by 0.04 eV (3%) on average, and by up to 0.12 eV, in the 20 that converged. A harder search from another seed gave the same value, to 0.03 eV, in 24 of 28 cells, a lower one in two, a higher one in one, and no path in one. ", "film_alone": {"atoms_in_a_cell": {"Mg": 22, "O": 66, "Si": 22}, "density_g_per_cm3": 2.81, "median_gap_at_Γ_eV": {"r²SCAN+rVV10": 4.24, "rev-vdW-DF2": 3.65, "PBE0-D3(BJ)": 6.2, "r²SCAN": 4.34}}, "definitions": "A cell's path is the lowest that was found on which the gas can go on without end, in any one direction, through the periodic film. A window is a narrow place between two voids, and a top is a maximum of the energy along a path. The barrier to permeation is the highest top's energy minus the free gas's, and is negative where the whole path lies below that. The barrier to diffusion is that top's energy minus the cell's lowest site's, for a gas that has come to equilibrium among the sites. The gas has to stay whole, with no new covalent bond, though it may bind to a metal's ion, and H₂O, NH₃, HF and H₂ to any cation. Nothing here includes pinholes, cracks, grain boundaries, pores wider than a cell or transport after a reaction, any of which can carry far more in a real film. The potential searched the windows, dropping any hop in which the gas reacts, and it alone shows that a path joins up. DFT converged those of its tops that could be the highest, and their rivals, and then relaxed to both sides of the highest. A ring is a loop of the film's bonds at that top. The gas is followed in straight lines from the top to the minima on both sides, and may cross the smallest ring well before or after the top, which counts only if that ring is still whole. A larger ring is also named if one was found around the gas at the top. A top's lowest vibration is taken for the one along the path, and is left out. The gas's vibrations are harmonic, with the film held. One whose force constant is negative or under 0.05 eV/Å² is listed as soft, and is raised to that wherever it's used. The film's strain energy is that of its atoms as they stand, with the gas taken away, minus the relaxed film's. Two of the film's atoms count as bonded up to 0.33 Å beyond their covalent radii's sum, but not a metal to a metal, Si or Ge, nor two cations that only share an edge. A bond is listed as broken or made only if their distance also changes by more than 0.5 Å.", "cells_with_a_value": 5, "median_barrier_to_permeation_eV": {"r²SCAN+rVV10": 0.99, "rev-vdW-DF2": 1.06, "PBE0-D3(BJ)": 1.0, "r²SCAN": 1.05}, "methods_with_dispersion_agree_on_that": {"on_the_sign": true, "spread_eV": 0.07, "as_a_percent_of_r²SCAN+rVV10's": 7}, "median_barrier_to_diffusion_eV": {"r²SCAN+rVV10": 0.96, "rev-vdW-DF2": 1.0, "PBE0-D3(BJ)": 0.96, "r²SCAN": 0.97}, "r²SCAN+rVV10's_medians_with_the_gas's_zero-point_energy_eV": {"permeation": 1.06, "diffusion": 1.0}, "rough_permeability": {"about": "By transition-state theory at each cell's highest top alone: (kT/h) × (q_top/q_gas) × exp(−E/kT) × L²/(3V) ÷ RT. E is the barrier to permeation with no zero-point energy, L the path's repeat and V the cell's volume. q_top is the partition function of the gas's vibrations there, less the lowest, and q_gas the free ideal gas's in a unit volume, both from the bottoms of their wells. Every method takes r²SCAN+rVV10's vibrations. For a dilute gas, the flux through a film is this times the difference in pressure, divided by the thickness. It leaves out other paths and tops, tunnelling, the film's own motion and any change in the film on heating. It's therefore uncertain by a power of ten at best, and by many where the barrier is high, the film is cold or the cells differ.", "median_log10_of_mol_per_m_s_Pa": {"25 °C": {"r²SCAN+rVV10": -30.9, "rev-vdW-DF2": -32.0, "PBE0-D3(BJ)": -31.0, "r²SCAN": -31.9}, "200 °C": {"r²SCAN+rVV10": -24.4, "rev-vdW-DF2": -25.1, "PBE0-D3(BJ)": -24.5, "r²SCAN": -25.1}, "400 °C": {"r²SCAN+rVV10": -21.2, "rev-vdW-DF2": -21.7, "PBE0-D3(BJ)": -21.2, "r²SCAN": -21.6}, "900 °C": {"r²SCAN+rVV10": -17.8, "rev-vdW-DF2": -18.1, "PBE0-D3(BJ)": -17.9, "r²SCAN": -18.1}}, "r²SCAN+rVV10's_in_each_cell": {"25 °C": [-30.9, -27.0, -32.9, -33.2, -26.6], "200 °C": [-24.4, -22.0, -25.7, -26.0, -21.6], "400 °C": [-21.2, -19.4, -22.1, -22.3, -19.0], "900 °C": [-17.8, -16.9, -18.4, -18.5, -16.4]}}, "by_cell": {"cell 1": {"search": "The potential tried 71 windows and relaxed 16 hops among 25 sites, in 7,892 force calls. The path repeats after 10.8 Å. DFT was run at 1 of its 3 tops, and at 0 of rival paths.", "highest_top": {"energy_above_the_free_gas_eV": {"r²SCAN+rVV10": 0.99, "rev-vdW-DF2": 1.06, "PBE0-D3(BJ)": 1.0, "r²SCAN": 1.05}, "r²SCAN+rVV10": {"it_is": "a converged saddle", "zero-point_energy_above_the_free_gas's_eV": 0.07, "gas's_wavenumbers_per_cm": [430, 710], "nearest_contacts_Å": "He···O 2.12, He···O 2.18, He···O 2.24, He···Mg 2.34, He···Si 2.45, He···O 2.48", "gas's_Bader_charge": -0.04, "from_its_centre_to_the_untouched_film's_nearest_atom_Å": 1.71, "film's_largest_move_Å": "O 0.42", "film's_strain_energy_eV": 0.3, "film's_bonds_changed": "none", "film's_atoms_within_4_Å_of_that_centre": "O -1.82 -1.05 0.28; O 1.14 0.52 -1.79; O 1.98 0.66 0.82; Mg 0.47 1.47 1.75; Si 2.33 0.24 -0.70; O -0.46 -0.45 2.40; Si -1.90 -0.13 1.66; O -1.60 1.43 1.34; O -1.36 0.24 -2.17; Si -2.19 -0.84 -1.26; Si 0.10 0.24 -2.96; O 2.93 -1.20 -0.76; Mg 2.53 -0.70 2.27; Si -0.09 -1.78 3.27; O 0.28 -1.28 -3.52; O -2.29 -2.30 -1.91; O 1.54 0.85 3.37; O -3.58 0.02 -1.34; O 3.36 1.40 -1.28; O 1.36 -2.29 2.84"}}, "barrier_to_diffusion_eV": {"r²SCAN+rVV10": 0.96, "rev-vdW-DF2": 1.0, "PBE0-D3(BJ)": 0.96, "r²SCAN": 0.97}, "the_step_across_that_top_in_r²SCAN+rVV10": {"gas's_move_Å": 6.0, "film's_largest_move_Å": 0.1, "smallest_ring_found_that_the_gas_passes_through": "MgSi₄O₅", "top_above_the_minima_on_its_two_sides,_at_the_relaxations'_settings_eV": [0.96, 0.94]}}, "cell 2": {"search": "The potential tried 73 windows and relaxed 36 hops among 32 sites, in 17,066 force calls. The path repeats after 11.0 Å. DFT was run at 2 of its 3 tops, and at 2 of rival paths.", "highest_top": {"energy_above_the_free_gas_eV": {"r²SCAN+rVV10": 0.76, "rev-vdW-DF2": 0.87, "PBE0-D3(BJ)": 0.75, "r²SCAN": 0.81}, "r²SCAN+rVV10": {"it_is": "a converged saddle", "zero-point_energy_above_the_free_gas's_eV": 0.07, "gas's_wavenumbers_per_cm": [540, 590], "nearest_contacts_Å": "He···Mg 1.88, He···O 2.15, He···O 2.21, He···O 2.36, He···O 2.40, He···O 2.59", "gas's_Bader_charge": -0.04, "from_its_centre_to_the_untouched_film's_nearest_atom_Å": 1.82, "film's_largest_move_Å": "Mg 0.28", "film's_strain_energy_eV": 0.17, "film's_bonds_changed": "none", "film's_atoms_within_4_Å_of_that_centre": "Mg 0.63 1.77 -0.10; O -0.74 -0.71 1.89; O 0.47 -1.70 -1.33; O -1.25 1.98 -0.26; O 1.33 0.81 -1.83; O 0.33 1.70 1.92; Mg 1.08 -2.51 0.35; Si 1.29 -0.72 -2.36; Si -0.62 0.69 2.71; Si -1.77 -1.93 1.69; Mg -1.40 -2.45 -1.37; O -0.87 -2.95 0.78; O -2.60 -0.90 -1.66; O 2.62 1.83 0.65; Si -2.53 2.21 -1.11; O 3.49 -0.69 0.82; O -3.19 -1.80 0.93; O 1.39 3.41 -1.00; O -2.19 1.08 2.95; O -2.28 1.61 -2.70; Si 3.85 0.85 0.42; Mg 2.79 2.21 -1.78; Mg -3.95 -0.46 -0.28"}}, "barrier_to_diffusion_eV": {"r²SCAN+rVV10": 0.79, "rev-vdW-DF2": 0.89, "PBE0-D3(BJ)": 0.78, "r²SCAN": 0.79}, "the_step_across_that_top_in_r²SCAN+rVV10": {"gas's_move_Å": 6.0, "film's_largest_move_Å": 0.3, "smallest_ring_found_that_the_gas_passes_through": "Mg₂Si₃O₅", "top_above_the_minima_on_its_two_sides,_at_the_relaxations'_settings_eV": [0.1, 0.79]}}, "cell 3": {"search": "The potential tried 74 windows and relaxed 35 hops among 32 sites, in 15,731 force calls. The path repeats after 11.2 Å. DFT was run at 2 of its 5 tops, and at 2 of rival paths.", "highest_top": {"energy_above_the_free_gas_eV": {"r²SCAN+rVV10": 1.1, "rev-vdW-DF2": 1.19, "PBE0-D3(BJ)": 1.06, "r²SCAN": 1.16}, "r²SCAN+rVV10": {"it_is": "a converged saddle", "zero-point_energy_above_the_free_gas's_eV": 0.08, "gas's_wavenumbers_per_cm": [510, 710], "nearest_contacts_Å": "He···O 2.10, He···O 2.12, He···O 2.22, He···O 2.26, He···Mg 2.33, He···Mg 2.39", "gas's_Bader_charge": -0.05, "from_its_centre_to_the_untouched_film's_nearest_atom_Å": 1.75, "film's_largest_move_Å": "O 0.37", "film's_strain_energy_eV": 0.26, "film's_bonds_changed": "none", "film's_atoms_within_4_Å_of_that_centre": "O -1.84 -0.41 -0.93; O 1.96 0.33 0.75; O 0.11 -1.85 1.22; O 0.36 2.18 -0.46; Mg 1.42 -1.83 -0.26; Mg -1.16 1.27 -1.67; Mg -1.82 -1.38 0.92; Si 1.89 1.71 -0.24; O 0.12 1.07 2.54; Si 1.60 0.45 2.38; O 1.91 -1.27 -2.17; O 2.54 1.24 -1.71; Si -2.19 -1.72 -1.79; O -1.78 -2.89 -0.65; O -3.17 0.00 1.58; Si 0.64 -2.34 2.66; O -1.07 -1.80 -3.02; O 1.61 -1.04 3.14; O 0.80 -3.43 -1.23; O -2.50 2.60 -0.99; Mg -1.13 3.58 0.14; O -0.83 0.82 -3.62; Si 3.10 -0.22 -2.19; O -1.55 3.02 2.07"}}, "barrier_to_diffusion_eV": {"r²SCAN+rVV10": 1.01, "rev-vdW-DF2": 1.06, "PBE0-D3(BJ)": 0.97, "r²SCAN": 1.01}, "the_step_across_that_top_in_r²SCAN+rVV10": {"gas's_move_Å": 3.2, "film's_largest_move_Å": 0.3, "smallest_ring_found_that_the_gas_passes_through": "Mg₂Si₃O₅", "top_above_the_minima_on_its_two_sides,_at_the_relaxations'_settings_eV": [0.63, 0.51]}}, "cell 4": {"search": "The potential tried 74 windows and relaxed 35 hops among 32 sites, in 17,359 force calls. The path repeats after 10.4 Å. DFT was run at 2 of its 6 tops, and at 6 of rival paths.", "highest_top": {"energy_above_the_free_gas_eV": {"r²SCAN+rVV10": 1.12, "rev-vdW-DF2": 1.23, "PBE0-D3(BJ)": 1.08, "r²SCAN": 1.17}, "r²SCAN+rVV10": {"it_is": "a converged saddle", "zero-point_energy_above_the_free_gas's_eV": 0.08, "gas's_wavenumbers_per_cm": [520, 760], "nearest_contacts_Å": "He···Mg 1.93, He···O 2.05, He···O 2.17, He···O 2.21, He···Si 2.38, He···O 2.39", "gas's_Bader_charge": -0.04, "from_its_centre_to_the_untouched_film's_nearest_atom_Å": 1.73, "film's_largest_move_Å": "O 0.33", "film's_strain_energy_eV": 0.3, "film's_bonds_changed": "none", "film's_atoms_within_4_Å_of_that_centre": "Mg 0.65 0.91 -1.57; O 0.11 -2.02 0.35; O -1.86 0.82 0.78; O 0.38 2.17 -0.13; Si -0.83 1.99 1.01; O 1.39 -1.00 -1.66; Si 1.59 -1.80 -0.28; O 2.55 -0.99 0.77; O -0.78 0.39 -2.73; O 0.07 1.73 2.41; Si -1.20 -2.75 -0.29; O -1.77 -2.11 -1.64; Mg -0.34 -1.59 -2.94; O -2.31 -2.57 0.89; O 2.31 1.55 -2.40; Mg -3.66 0.21 0.94; Mg 2.05 3.20 -0.14; O -1.52 3.45 1.20"}}, "barrier_to_diffusion_eV": {"r²SCAN+rVV10": 1.15, "rev-vdW-DF2": 1.18, "PBE0-D3(BJ)": 1.13, "r²SCAN": 1.15}, "the_step_across_that_top_in_r²SCAN+rVV10": {"gas's_move_Å": 4.4, "film's_largest_move_Å": 0.3, "smallest_ring_found_that_the_gas_passes_through": "Mg₃Si₃O₆", "top_above_the_minima_on_its_two_sides,_at_the_relaxations'_settings_eV": [0.38, 1.13]}}, "cell 5": {"search": "The potential tried 72 windows and relaxed 25 hops among 27 sites, in 11,282 force calls. The path repeats after 19.4 Å. DFT was run at 5 of its 8 tops, and at 1 of rival paths. It found a dip beside the highest, and so searched on beyond that.", "highest_top": {"energy_above_the_free_gas_eV": {"r²SCAN+rVV10": 0.77, "rev-vdW-DF2": 0.86, "PBE0-D3(BJ)": 0.75, "r²SCAN": 0.82}, "r²SCAN+rVV10": {"it_is": "a converged saddle", "zero-point_energy_above_the_free_gas's_eV": 0.07, "gas's_wavenumbers_per_cm": [440, 640], "nearest_contacts_Å": "He···O 2.15, He···O 2.20, He···O 2.35, He···O 2.36, He···Mg 2.38, He···Mg 2.39", "gas's_Bader_charge": -0.04, "from_its_centre_to_the_untouched_film's_nearest_atom_Å": 2.02, "film's_largest_move_Å": "O 0.14", "film's_strain_energy_eV": 0.09, "film's_bonds_changed": "none", "film's_atoms_within_4_Å_of_that_centre": "O 1.63 -0.14 1.39; O -1.97 0.22 -0.95; O 0.11 2.19 -0.85; O -0.90 -2.18 -0.07; Mg 0.95 -2.07 0.70; Mg 1.42 1.86 0.52; O 1.54 0.29 -1.84; Si -2.18 -1.21 -0.30; Mg -1.85 2.00 -0.20; Si 0.72 1.67 -2.26; O 0.52 1.79 2.49; O 2.66 -1.71 -0.51; Si 1.50 0.53 2.86; Si 2.40 -1.07 -2.00; O -2.01 1.96 1.82; O -3.12 -1.14 1.04; O -0.32 1.36 -3.46; Mg 3.59 -0.44 0.96; O 1.39 -2.25 -2.69; Si -1.02 2.08 3.07; Mg -2.42 0.97 -2.87; O 3.46 1.60 0.73"}}, "barrier_to_diffusion_eV": {"r²SCAN+rVV10": 0.76, "rev-vdW-DF2": 0.82, "PBE0-D3(BJ)": 0.73, "r²SCAN": 0.75}, "the_step_across_that_top_in_r²SCAN+rVV10": {"gas's_move_Å": 3.9, "film's_largest_move_Å": 0.3, "smallest_ring_found_that_the_gas_passes_through": "Mg₃SiO₄", "top_above_the_minima_on_its_two_sides,_at_the_relaxations'_settings_eV": [0.74, 0.07]}}}, "run_times": ["r²SCAN+rVV10 relaxation and vibrations of the free gas, in VASP (1 atoms): 45 s on 16 vCPUs (AMD EPYC).", "single points in r²SCAN+rVV10, then rev-vdW-DF2, then r²SCAN, then PBE0-D3(BJ), in VASP, 16 runs (1 to 111 atoms): 185 to 1,638 s each on 16 vCPUs (AMD EPYC, Intel Xeon).", "r²SCAN+rVV10 relaxation of the film alone, in VASP, 8 runs (110 atoms): 108 to 386 s each on 16 vCPUs (AMD EPYC).", "the search for sites and paths with the learned potential PET-MAD-S 1.6, 5 runs (111 atoms): 1,365 to 3,669 s each on 16 vCPUs (AMD EPYC, Intel Xeon).", "r²SCAN+rVV10 relaxation of the gas at a site, in VASP, 19 runs (111 atoms): 122 to 257 s each on 16 vCPUs (AMD EPYC, Intel Xeon).", "r²SCAN+rVV10 search for the saddle at a top, in VASP, 24 runs (111 atoms): 290 to 955 s each on 16 vCPUs (AMD EPYC, Intel Xeon).", "r²SCAN+rVV10 relaxations from both sides of the highest top, in VASP, 5 runs (111 atoms): 932 to 1,467 s each on 16 vCPUs (AMD EPYC, Intel Xeon).", "single points in r²SCAN+rVV10, in VASP, 10 runs (110 atoms): 205 to 325 s each on 16 vCPUs (AMD EPYC, Intel Xeon).", "r²SCAN+rVV10 vibrations of the gas in the held film, in VASP, 10 runs (111 atoms): 294 to 452 s each on 16 vCPUs (AMD EPYC, Intel Xeon)."]}